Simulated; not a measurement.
{"formula": "K2TlRhF6", "space_group": "Fm-3m", "property": "band gap", "method": {"name": "HSE06, without phonons or spin–orbit coupling, but for the values that name the coupling", "program": "dft", "known_error": "In our tests on 13 compounds of Ru, Rh or Os without moments, to which it gave under 2.3 eV, HSE06's gap was always wider than the measured one, by 0.35 eV on average."}, "notes": ["If this gap lies between the filled and the empty d levels of Rh, excitations within that shell can absorb light far below it.", "The change that spin–orbit coupling makes to the gap is from HSE06 made self-consistent with it.", "In our tests on five halides of Tl or Pb, HSE06's gap with the coupling was 0.4 to 1.0 eV narrower than the measured one.", "Coordinates of k are in the reciprocal axes of the conventional cell."], "structure": {"cell": {"a": 9.032}, "sites": [["K", "8c", 0.25, 0.25, 0.25], ["Tl", "4a", 0, 0, 0], ["Rh", "4b", 0.5, 0.5, 0.5], ["F", "24e", 0.2806, 0, 0]], "relaxed_in": "r²SCAN", "starting_structure": "a calculated one from the Materials Project"}, "values": {"band_gap_eV": 4.23, "gap_type": "direct", "valence_top_at": "L", "conduction_bottom_at": "L", "least_direct_gap_eV": 4.23, "band_gap_with_spin_orbit_eV": 4.11, "least_direct_gap_with_spin_orbit_eV": 4.11}, "ground_state": {"method": "r²SCAN", "program": "dft", "energy_above_hull_meV_per_atom": 74, "band_gap_eV": 2.59, "band_gap_with_spin_orbit_eV": 2.38, "magnetic_order": "none"}, "notes_on_the_results": {"notes": ["The conduction bands are as low at a point near k = (0.5, 0.5, 0), to within 0.01 eV."]}, "run_times": {"this_property": ["HSE06 single point with band energies, 2 runs (10 atoms, bands at 3 k-points): 4 s (3×3×3 k-mesh) and 24 s (4×4×4 k-mesh) on 16 vCPUs.", "HSE06+SOC single point with band energies (10 atoms, 3×3×3 k-mesh, bands at 3 k-points): 47 s on 16 vCPUs (Intel Xeon).", "Together these used 20 vCPU-minutes."]}}